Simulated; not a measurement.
{"formula": "Mg6Pt2Au", "space_group": "P-3m1", "property": "Mössbauer parameters", "of": {"nucleus": "197Au"}, "method": {"name": "r²SCAN", "program": "dft", "known_error": "Those of linear gold(I) were 11 to 38% too small, and those of square-planar gold(III) up to 1.9 mm/s off, most of all where the measured one is near zero."}, "notes": ["Spin–orbit coupling is left out, which can move the gradients at and beside Pt and Au. In our tests it moved some heavy elements' by next to nothing, and Bi's in Bi₂Se₃ by over half.", "The line was fitted to shifts from −1.47 to +2.45 mm/s, so one outside that range may be further off."], "structure": {"cell": {"a": 4.58, "c": 8.922}, "sites": [["Mg", "2c", 0, 0, 0.294], ["Mg", "2d", "1/3", "2/3", 0.0939], ["Mg", "2d", "1/3", "2/3", 0.429], ["Pt", "2d", "1/3", "2/3", 0.7266], ["Au", "1a", 0, 0, 0]], "relaxed_in": "r²SCAN", "starting_structure": "a calculated one from the Alexandria database"}, "values": {"sites": {"Au": {"isomer_shift_mm_per_s": null, "quadrupole_splitting_mm_per_s": 0.45, "Vzz_1e21_V_per_m2": 4.25, "asymmetry": 0, "Vzz_axis": "along c (towards a neighbouring Mg)"}}}, "ground_state": {"method": "r²SCAN", "program": "dft", "energy_above_hull_meV_per_atom": 66, "magnetic_order": "none"}, "notes_on_the_results": {"notes": ["The parameters are for atoms at rest. Velocities are for the γ ray of 77.3 keV. The splitting has the sign of eQVzz, for the ground level's tabulated quadrupole moment Q of +547 mb (Stone, IAEA, INDC(NDS)-0833, 2021).", "At Au the isomer shift comes out as +5.98 mm/s.", "By Löwdin's projections in the DFT code, Au's d orbitals hold 9.85 electrons, and dxy + dx²−y² − (dxz + dyz)/2 − dz² is 0.00, with z along the axis of Vzz. These counts move charge from anions to cations, so they compare only between sites with like neighbours, and to about 0.03 electron. A positive imbalance makes Vzz more positive, but uneven p orbitals, which aren't counted, often outweigh it.", "The isomer shift is against a source in Pt, from the density at the nucleus by a straight line that is fitted to the measured shifts of 12 sites. It misses those by nearly a fifth of their range, so the shift isn't given as a value."]}, "run_times": {"this_property": ["r²SCAN single point with electric field gradients (9 atoms, 2,916 k-points): 2.4 min on 4 vCPUs (Intel Xeon).", "r²SCAN single point with electric field gradients on a coarser k-mesh as a check (9 atoms, 1,344 k-points): 72 s on 4 vCPUs (Intel Xeon).", "r²SCAN single point (9 atoms, 726 k-points): 25 s on 4 vCPUs (AMD EPYC).", "Together these used 16 vCPU-minutes."]}}